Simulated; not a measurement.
{"fragment": "NiCp(NO)", "formula": "NiC5H5NO", "covered_by": "I*, 6 in the cell, or 5.2 a nm²", "abbreviations": {"Cp": "cyclopentadienyl, C5H5"}, "face": "NiSi₂(111)", "about": "Part of a network of reactions for the thermal atomic layer deposition of NiSi2 on itself. The slab was cut from the crystal at rev-vdW-DF2's lattice (a = 5.437 Å), and is 10.9 Å thick, with its lowest 50% of atoms held and Si outermost. In rev-vdW-DF2 it had the lowest surface energy of 18 endings of 9 low-index faces that aren't polar, each in its smallest cell, at chemical potentials midway between those of the film's equilibria with its two neighbouring solids. In rev-vdW-DF2's tests of this slab with Cl, CO and an adatom, a finer k-mesh than the energies' moved an energy of adsorption by up to 0.02 eV (2.5%), a wider cell (where the site was the same) by 0.009 eV (1.1%), and more held layers by 0.01 eV (1.2%), where the percentages are of those energies' mean size.", "method": "Plane-wave PAW DFT in our DFT code. rev-vdW-DF2 made the structures and vibrations, from starts that learned potentials proposed, and r²SCAN+rVV10, optB88-vdW and RPBE are single points on those structures. optB88-vdW is close kin to rev-vdW-DF2, so their agreement shows little. RPBE has no dispersion, so it binds large fragments too weakly, to the slab and to each other. A star marks what is adsorbed. Energies are electronic, with no zero-point energy unless they say so. PET-MAD ran with D3 dispersion. The slab is Ni36Si72, with its lowest 54 atoms held, in a cell of 1.15 nm² by 30 Å, with a dipole correction. Its k-mesh is 2×2 shifted for structures and 3×3 shifted for energies, which are extrapolated from a Gaussian smearing of 0.2 eV. Each energy had a search for lower electronic states. rev-vdW-DF2's also tested for a magnet, and the other methods have spin only where it found one. In a bond or a structure the slab's atoms are marked (s) and the layer's (l), and z is from the slab's highest atom under the layer alone. Atoms count as bonded within 1.22 times the sum of their covalent radii plus 0.1 Å, and hollows of different stacking aren't told apart. Wavenumbers are with the slab held still, so by the reduced mass the stretch of a bond to one of its atoms is too low, by up to about half where that atom is much the lighter. The layer is held still too, so the stretch of a heavy atom's bond to one of its light atoms can be several times too low. The layer's copies are spectators, and whatever the equation names is added to them. Every structure has that same count, which stay whole on the slab but are arranged anew, and its energy is taken against the layer alone, as its own search arranged it, which needn't be the lowest way. What is added can squeeze the spectators into the rest of a small cell, which can cost more than on a wide face at this coverage. Only a metal atom that is added, bare or in a complex, may bond to spectators, and not if one of its ligands is their like. Any other bond to one counts as another species, and so as another step. Whether such a layer would form, or last at a process's temperature, isn't tested here.", "the_layer_alone_in_rev-vdW-DF2": {"copies_by_their_bonds": {"I to 1 Si": 6}}, "known_errors": ["Against 9 binding energies of H, O and small molecules on Ru, Rh and Ir, derived from measurements, the mean absolute error was 0.33 eV (29% of the mean size) in rev-vdW-DF2, 0.49 (43%) in r²SCAN+rVV10, 0.33 (29%) in optB88-vdW and 0.29 (25%) in RPBE. In rev-vdW-DF2, all of them were too strong. RPBE's error is mostly that of NH₃ and two alkanes, which it binds too weakly or not at all. In rev-vdW-DF2, 7 differences between them of over 0.2 eV (0.61 on average) were 25% off, and 100% had the right sign. So rev-vdW-DF2 missed our pass mark (0.2 eV and 25%, with differences under 50% off and 85% right in sign). Trends between faces are barely tested. No measured case had a halogen, a precursor or a large ligand, or was on Mo or a compound.", "In all 26 whole reactions that were checked against tabulated enthalpies (of metal halides, carbonyls and RuO₄), all four methods put the way from the gaseous precursor to the film too far uphill, by a mean 1.6 to 1.9 eV a molecule (47% to 57% of the mean size). Their spread doesn't show this error, and how it's shared among the steps is unknown.", "That check is of clean faces. Among spectators only two values were checked, water's binding among O on Ru and CO's barrier to burning among O on Rh (with 0.44 of a layer, against the measured 0.5), and the mean absolute error was 0.18 eV (20% of the mean size) in rev-vdW-DF2, 0.33 (37%) in r²SCAN+rVV10, 0.18 (21%) in optB88-vdW and 0.27 (30%) in RPBE. These are too few for a pass.", "A lower arrangement may exist. A fragment that is no step's reactant has seldom had such a start.", "Of 161 random states and tops on covered faces, a search twice as long from another seed found one lower by over 0.1 eV for 29 (18%), by 1.12 eV at most, and only a higher one for 25. It found one for 1 of the 2 that had none.", "In 14 random cases with no spin in the narrower cells, VASP's r²SCAN+rVV10 gave the saddles' heights over their two ends within 0.008 eV of this program's on average (1.0% of their mean size), and 0.04 eV at worst."], "search": "The learned potential PET-MAD relaxed 56 starts, and then 32 changes to the lowest. The starts brought the free molecule down onto the layer or into a hole in it, or took its poses from the clean face, so a lower form may lie behind a barrier. Another learned potential relaxed the lowest again. DFT relaxed 6 of the proposed structures.", "reaction": "NiCp(NO)(g) → NiCp(NO)*", "its_energy_eV": {"covered": {"rev-vdW-DF2": -0.73, "r²SCAN+rVV10": -0.96, "optB88-vdW": -0.82, "RPBE": 1.36, "range": "2.32 eV, 240% of their mean size (0.23 eV without RPBE)", "signs": "differ, but only by RPBE's"}, "clean": {"rev-vdW-DF2": -1.54, "r²SCAN+rVV10": -1.83, "optB88-vdW": -1.71, "RPBE": -0.19}}, "rise_from_the_clean_face_eV": {"rev-vdW-DF2": 0.81, "r²SCAN+rVV10": 0.88, "optB88-vdW": 0.89, "RPBE": 1.55, "range": "0.74 eV, 72% of their mean size (0.08 eV without RPBE)", "signs": "agree"}, "entrance": "PET-MAD pressed the molecule through the layer onto the slab and lifted it off in several ways, and DFT relaxed only the highest point of the lowest one or two, with the height of its centre held and springs that keep its bonds from stretching far, which can raise it. A point whose layer then moved by over 0.8 Å is passed over, so the easiest way in may be lower. It lay 2.8 Å from the slab, and at 0.04 eV against the free molecule in rev-vdW-DF2. So no clear barrier over the gas was seen, but the potential may hide one further in.", "in_rev-vdW-DF2": {"bonded": "Ni to 1 Ni and 2 Si; C to 1 Si; N to 1 Si; Ni to a spectator's I", "bonded_on_the_clean_face": "Ni to 1 Si; N to 1 Ni and 1 Si; O to 1 Si", "bonds_to_the_slab_Å": {"Ni1–Si(s)": [2.34, 2.71], "Ni1–Ni(s)": [2.59], "C10–Si(s)": [1.98], "N12–Si(s)": [1.89]}, "own_bonds_Å": {"Ni1–C2": 2.09, "Ni1–C4": 2.15, "C2–C4": 1.41, "C4–C6": 1.45, "C6–C8": 1.36, "C2–C10": 1.51, "C8–C10": 1.49, "Ni1–N12": 1.85, "N12–O13": 1.21}, "bader_charge_e": -0.98, "bader_charges_e": {"Ni1": 0.35, "C2": -0.13, "C4": -0.09, "C6": -0.01, "C8": -0.03, "C10": -0.57, "N12": -0.4, "O13": -0.39}, "work_function_eV": {"the_layer_alone": 5.11, "with_it": 4.78}, "to_the_nearest_spectators_Å": ["Ni1–I(l) 2.60", "H9–I(l) 2.83", "H3–I(l) 2.87"], "structure_Å": "Ni1 0.00 0.00 1.54; C2 1.09 1.67 2.18; H3 2.12 1.57 1.84; C4 0.59 1.04 3.33; H5 1.12 0.27 3.89; C6 -0.49 1.85 3.87; H7 -1.06 1.61 4.76; C8 -0.66 2.95 3.08; H9 -1.37 3.75 3.25; C10 0.31 2.95 1.96; H11 0.99 3.83 2.05; N12 -1.84 0.02 1.75; O13 -2.57 -0.11 2.70; Ni(s) -0.24 0.87 -0.89; Si(s) -2.15 -0.23 -0.09; Si(s) 1.70 -0.24 -0.04; Si(s) -0.18 3.10 0.05; I(l) -0.02 -2.46 2.37; I(l) -2.17 6.35 2.44; I(l) 3.87 3.76 2.45"}, "notes": ["NiCp(NO)* is bound differently on the clean face (Ni to 1 Si; N to 1 Ni and 1 Si; O to 1 Si), so the two faces' values are of unlike states."], "doubts": ["Some of these results are doubtful; see the notes after them."], "notes_on_the_results": {"doubts": ["In rev-vdW-DF2 1 of 6 starts of NiCp(NO)* didn't stay as they were. The lowest of those moved an atom of the surface by 1.8 Å, 0.02 eV below the given state, which may be short-lived."]}, "run_times": ["a search for a fragment's layers with the learned potential PET-MAD (119 atoms): 1,634 s on 16 vCPUs (AMD EPYC).", "anneals by molecular dynamics, and relaxations with a learned potential, and not DFT (114 atoms): 97 s on one shared H100.", "relaxations with a learned potential, and not DFT, 2 runs (114 to 127 atoms): 1 s each on one shared H100.", "rev-vdW-DF2 relaxation of a slab in our DFT code, 10 runs (114 to 127 atoms): 87 to 447 s each on 16 vCPUs (AMD EPYC).", "rev-vdW-DF2 single point on a slab in our DFT code, with a search for lower electronic states, 6 runs (114 to 127 atoms): 47 to 1,254 s each on 16 vCPUs (AMD EPYC, Intel Xeon).", "a search for a fragment's poses with the learned potential PET-MAD (121 atoms): 2,072 s on 16 vCPUs (Intel Xeon).", "a search for a fragment's poses among spectators with the learned potential PET-MAD (127 atoms): 1,641 s on 16 vCPUs (Intel Xeon).", "r²SCAN+rVV10 single point on a slab in our DFT code, with a search for lower electronic states, 3 runs (114 to 127 atoms): 243 to 419 s each on 16 vCPUs (AMD EPYC, Intel Xeon).", "optB88-vdW single point on a slab in our DFT code, with a search for lower electronic states, 3 runs (114 to 127 atoms): 95 to 239 s each on 16 vCPUs (AMD EPYC, Intel Xeon).", "RPBE single point on a slab in our DFT code, with a search for lower electronic states, 3 runs (114 to 127 atoms): 74 to 166 s each on 16 vCPUs (AMD EPYC, Intel Xeon).", "rev-vdW-DF2 force constants of an adsorbate by finite differences in our DFT code, 3 runs (127 atoms): 1,351 to 1,676 s each on 16 vCPUs (Intel Xeon).", "rev-vdW-DF2 relaxation with a molecule's height held in our DFT code, with the learned potential PET-MAD choosing the steps, 2 runs (127 atoms): 236 to 721 s each on 16 vCPUs (AMD EPYC, Intel Xeon)."]}